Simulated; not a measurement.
{"property": "capture of carriers at a defect's level", "host": "α-Al₂O₃", "formula": "Al2O3", "space_group": "R-3c", "defect": "N on a site of O next to an interstitial H", "symbol": "N_O–H_i", "level": "(+1/0)", "series": ["Capture at the levels of N_O–H_i in α-Al₂O₃", "Capture at the (+1/0) level of N_O in α-Al₂O₃, alone and with a neighbouring defect", "Capture at the (+1/0) level of H_i in α-Al₂O₃, alone and with a neighbouring defect"], "method": "Every value is calculated by DFT, and not measured, in our plane-wave PAW DFT code. Each is under its method's name: the screened hybrid HSE06; DD-r²SCAN, which is r²SCAN with a share of 1/ε∞ = 0.322 of unscreened exact exchange; the middle-range hybrid HISS; or plain r²SCAN, whose gap is too narrow. The cell has 190 sites, on r²SCAN's lattice, with one mean-value k-point and smooth cutoffs centred on 510 eV (HSE06 and HISS) and 540 eV (DD-r²SCAN and r²SCAN). Each charge's start came from a search of many sites, shapes and spins in r²SCAN and HSE06, on an earlier build. HSE06 relaxed those starts. To find two states that a downhill path joins, one charge's structure is then given the other charge and relaxed. Each method relaxed both states at those spins, and followed each along the line through the minima, with closed shells kept unpolarised. Lower electronic states were searched for at both minima's structures, and not at the other points. The points take a looser SCF tolerance than the default, which moved a test's energy by under 0.2 meV. Where the carrier leaves its orbital on the defect, the difference of the two curves is extended as a straight line. Levels have Kumagai and Oba's correction (Phys. Rev. B 89, 195205), and count from that method's own band edges. The ions beyond the cell are added, as a second vibration that a point charge displaces, to the relaxation energies, Huang–Rhys factors, light, barriers and cross-sections. Cross-sections follow Alkauskas, Yan and Van de Walle (Phys. Rev. B 90, 075202), on each method's anharmonic curves. All take HSE06's electron–phonon coupling with the bands within 26 meV of the edge, uncorrected for the cell's charge, and a point charge's Sommerfeld factor at HSE06's harmonic mean mass. That analysis is by our own code. There is no spin–orbit coupling, dispersion term, vibrational entropy or narrowing of the gap by vibrations.", "lab_check": {"result": "This kind missed most of the marks that were set before it was compared with measurements. Only its levels passed. The figures are HSE06's, mostly for Si, Ge and GaN, and no gate oxide or silicon nitride was checked.", "levels": "Passed in HSE06 and DD-r²SCAN, and missed in the other two. 55 of 57 were found, and missed by 0.13 eV on average (10% of the gap), and by up to 0.67. DD-r²SCAN's missed by 0.13, HISS's by 0.18 and r²SCAN's by 0.28. Differences within a host missed by 0.14 eV, which is 90% of their mean size, though those over 0.2 eV had the right sign in 93% of pairs. The only three in oxides (Ga₂O₃ and ZnO) were all about 0.4 eV too shallow (34 to 71% of their depth). HSE06's gaps of GaN and AlN are 8% too narrow, and the other hybrids' 5 to 16% too wide. Oxides' gaps may be further off.", "relaxation_energies": "Missed. 20 were too large by 0.17 eV on average (53% of the measured mean), as an offset and not a factor, and the other hybrids' were larger still. In GaN about 0.07 eV of that comes from how the measured ones are defined. Changes within a host were good to 28%, and those over 0.1 eV had the right sign in 96% of pairs. Ten phonon energies were 37% too low, largely as they leave out the ions beyond the cell.", "light": "Missed. All 16 energies were too low, by 0.45 eV on average (17%; DD-r²SCAN's missed by 12% and HISS's by 11%) and by up to 1.3 in ZnO, though changes over 0.2 eV within a host all had the right sign. Ten widths in GaN were within 11% on average, but their order was unreliable.", "cross_sections": "Missed badly. 30 of 44 got a value. The 16 that release under three times their relaxation energy were off by a median factor of 10, and by up to 10⁵. The other 14 were off by a median factor of about 6,000, and by up to 10¹⁰ or more, nearly all too low, as were all 7 at attractive centres.", "barriers": "Missed. The cross-sections' own had a value for only 11, which missed by 0.02 eV on average, or as much as their size. Of the 16 classical barriers on the curves, 8 were under 0.1 eV, and the rest were 0.12 to 2.3 eV. So a high barrier or a small cross-section here doesn't show that the real capture is slow."}, "known_error": "A random sample, of 69 levels of 25 defects, was repeated in HSE06 in a cell about twice as large, at one k-point. In gaps over 2 eV the levels moved by 0.3% of the gap on average, the relaxation energies by 1.5% of their mean and the barriers by 5% of theirs. In narrower gaps those were 1.3%, 7% and 27%, the last mostly in a few cases. Cross-sections typically moved under twofold, but at worst by over 10⁵ (in Ge). By the later, fuller set of those repeats, about one in nine distances between the minima, and one in seven Huang–Rhys factors, moved by 10% or more. Searching 26 crossings in all coordinates changed their barriers by about 20% of their mean, and lowered 5 by over 0.1 eV. In a small cell, VASP's HSE06 repeated 172 sums of the two relaxation energies to 0.3% of their mean in the wider gaps, and to 0.5% in the narrower. In one more it ended in another electronic state, and was 55% higher. A barrier that rests on an extended curve is rough. Searching 61 defects again, with three times the random moves, found a lower state at 7 of their 183 stable charges (4%).", "definitions": "Q is the mass-weighted distance along the straight line from the higher charge's minimum (x = 0) to the lower's (x = 1). A charge's relaxation energy is its energy at the other's structure above its own minimum. Its phonon energy is from the cell's curvature along Q about that minimum, and its Huang–Rhys factor counts the phonons in its relaxation. A barrier on the curves is the least classical energy at which the two states meet, with the carrier at its band's edge. Tunnelling or a crossing off the line can make a real activation energy far lower, and a repulsive centre's field adds to it. Marcus's is (released − λ)²/4λ, for the mean relaxation energy λ, where the two are within twofold. A capture is inverted if it releases more than the final charge's relaxation energy. Light's energies are vertical ones, between the level and that band's edge. They're given where they lie in the gap and both charges keep the carrier on the defect, and don't show that it glows. A width is at half height, for a Gaussian. It takes one vibration along the line for all those in the cell, and so is narrower than they would give wherever soft and stiff ones both take part. A cross-section is for direct capture by many phonons alone, into one final structure, and is the coefficient over √(3kT/m), with the density-of-states mass. It leaves out capture through excited or hydrogen-like states, other vibrations, Auger capture and light, so a real one can be far larger. The carrier is taken to be in its band, though many oxides trap holes by themselves. A host's atom between the sites, with an empty site beside it, has sometimes just swung aside by about 1 Å, with its bonds whole. A small v is a vacancy.", "notes_with_values_in_HSE06_unless_they_name_another_method": ["Some of these results are doubtful; see the notes after them."], "band_gap_eV": {"HSE06": 8.11, "DD-r²SCAN": 10.15, "HISS": 9.45, "r²SCAN": 7.15}, "level_above_valence_band_eV": {"HSE06": 0.99, "DD-r²SCAN": 2.05, "HISS": 1.55, "r²SCAN": 0.37}, "distance_between_the_minima_u½Å": {"HSE06": 1.52, "DD-r²SCAN": 1.75, "HISS": 1.75, "r²SCAN": 1.35}, "longest_move_of_an_atom_Å": {"HSE06": 0.13, "DD-r²SCAN": 0.5, "HISS": 0.5, "r²SCAN": 0.11}, "part_of_each_relaxation_energy_from_ions_beyond_the_cell_eV": 0.39, "states": [{"charge": 1, "net_spin_μB": 1, "structure_in_HSE06": "One N lies on a 4-fold site of O, with 1 H at 1.03 Å and 4 Al at 1.93 to 2.22 Å. One H lies between the sites, with 1 N at 1.03 Å, 2 O at 1.84 to 2.10 Å and 2 Al at 2.06 to 2.14 Å. Those two atoms are 1.03 Å apart.", "relaxation_is_a_rough_one_from_an_extended_curve_in": "r²SCAN", "relaxation_energy_eV": {"HSE06": 1.22, "DD-r²SCAN": 1.55, "HISS": 1.56, "r²SCAN": 1.01}, "phonon_energy_meV": {"HSE06": 58, "DD-r²SCAN": 62, "HISS": 62, "r²SCAN": 54}, "Huang_Rhys_factor": {"HSE06": 18.0, "DD-r²SCAN": 22.0, "HISS": 22.0, "r²SCAN": 15.0}}, {"charge": 0, "net_spin_μB": 0, "structure_in_HSE06": "One N lies on a 4-fold site of O, with 1 H at 1.02 Å and 4 Al at 1.88 to 2.03 Å. One H lies between the sites, with 1 N at 1.02 Å, 2 O at 1.86 to 2.21 Å and 2 Al at 1.97 to 1.99 Å. Those two atoms are 1.02 Å apart.", "relaxation_energy_eV": {"HSE06": 1.54, "DD-r²SCAN": 1.89, "HISS": 1.9, "r²SCAN": 1.32}, "phonon_energy_meV": {"HSE06": 67, "DD-r²SCAN": 68, "HISS": 68, "r²SCAN": 67}, "Huang_Rhys_factor": {"HSE06": 21.0, "DD-r²SCAN": 26.0, "HISS": 26.0, "r²SCAN": 17.0}}], "electron_capture": {"reaction": "N_O–H_i(+1) + e⁻ → N_O–H_i(0)", "centre": "attractive", "energy_released_eV": {"HSE06": 7.13, "DD-r²SCAN": 8.1, "HISS": 7.9, "r²SCAN": 6.79}, "barrier_on_the_curves_eV": {"HSE06": "over 2.5", "DD-r²SCAN": "over 2.5", "HISS": "over 2.5", "r²SCAN": "over 2.5"}, "Marcus's_barrier_eV": {"HSE06": "over 2.5", "DD-r²SCAN": "over 2.5", "HISS": "over 2.5", "r²SCAN": "over 2.5"}, "emitted_light_eV": {"HSE06": 5.59, "DD-r²SCAN": 6.21, "HISS": 6.0, "r²SCAN": 5.46}, "its_width_at_0_K_eV": {"HSE06": 0.81, "DD-r²SCAN": 0.87, "HISS": 0.87, "r²SCAN": 0.79}, "absorbed_light_that_frees_the_carrier_eV": {"DD-r²SCAN": 9.65}, "doubts_on_the_cross_section": "In HSE06 the capture releases over three times its relaxation energy, where one vibration gives far too little, and other routes usually take over. An attractive centre often captures much faster through its hydrogen-like states.", "direct_multiphonon_cross_section_at_300_K_cm²": {"HSE06": "under 1e-24", "r²SCAN": "under 1e-24"}, "in_HSE06": {"coupling_eV_per_u½Å": 0.025, "coupling_taken_at": "N_O–H_i(0)", "Sommerfeld_factor_at_300_K": 10.0}}, "hole_capture": {"reaction": "N_O–H_i(0) + h⁺ → N_O–H_i(+1)", "centre": "neutral", "energy_released_eV": {"HSE06": 0.99, "DD-r²SCAN": 2.05, "HISS": 1.55, "r²SCAN": 0.37}, "barrier_rests_on_an_extended_curve_in": "r²SCAN", "barrier_on_the_curves_eV": {"HSE06": 0.02, "DD-r²SCAN": 0.07, "HISS": 0.0}, "Marcus's_barrier_eV": {"HSE06": 0.03, "DD-r²SCAN": 0.02, "HISS": 0.0, "r²SCAN": 0.14}, "emitted_light_eV": {"DD-r²SCAN": 0.5}, "absorbed_light_that_frees_the_carrier_eV": {"HSE06": 2.52, "DD-r²SCAN": 3.94, "HISS": 3.44, "r²SCAN": 1.69}, "doubts_on_the_cross_section": "The coupling along the line is very weak, as it is where symmetry forbids it, so other vibrations, or a band just past the edge, may carry the capture.", "direct_multiphonon_cross_section_at_300_K_cm²": {"HSE06": 1.7e-18, "r²SCAN": 6.7e-20}, "in_HSE06": {"coupling_eV_per_u½Å": 0.0006, "coupling_taken_at": "N_O–H_i(+1)", "Sommerfeld_factor_at_300_K": 1.0, "coefficient_at_300_K_cm³_per_s": 1.3e-11, "cross_section_cm²": {"150 K": 2.4e-18, "450 K": 1.3e-18}, "its_activation_energy_near_300_K_eV": -0.02}}, "agreement_between_methods": {"the_level_lies": {"in the gap's lower half": "HSE06, DD-r²SCAN, HISS and r²SCAN"}, "the_lower_barrier_on_the_curves_is": {"the hole's": "HSE06, DD-r²SCAN, HISS and r²SCAN"}, "the_electron's_capture_is": {"inverted": "HSE06, DD-r²SCAN, HISS and r²SCAN"}, "the_hole's_capture_is": {"not inverted": "HSE06, HISS and r²SCAN", "inverted": "DD-r²SCAN"}, "range_of_λ_among_the_hybrids_as_percent_of_its_mean": 22}, "atoms_in_HSE06": {"orbital_that_takes_the_carrier": "By Löwdin's projections at x = 0.5 and one k-point, which can make like atoms differ, it has 55% on N1 (mostly p) and 9% on O4 (mostly p), and 2% on the half of the atoms that is furthest from the defect.", "bonds_and_near_distances_that_change_most_Å_from_+1_to_0": ["Al3–N1 2.215 → 2.028", "Al4–N1 2.184 → 2.002", "Al6–O4 1.939 → 1.844", "Al2–N1 1.966 → 1.885", "Al2–O6 1.866 → 1.941", "O5–Al1 1.834 → 1.899"], "columns": "atom | place at x = 0, in Å from the defect's middle | move to x = 1, in Å | moments at x = 0 and 1, in μB | Bader charges likewise", "nearest_atoms": ["N1 | -0.24 -0.24 0.38 | 0.02 -0.13 0.00 | 0.59 0.00 | -1.48 -2.04", "H1 | 0.24 0.24 -0.38 | 0.05 -0.10 0.06 | 0.02 0.00 | 0.43 0.37", "O1 | 1.37 -0.32 -1.73 | 0.04 -0.01 -0.02 | 0.01 0.00 | -1.70 -1.72", "Al1 | 0.56 1.17 1.43 | -0.07 -0.06 -0.06 | 0.02 0.00 | 2.58 2.58", "Al2 | -2.00 -0.34 -0.49 | 0.07 0.04 0.07 | 0.03 0.00 | 2.58 2.57", "O2 | -1.17 0.95 -1.76 | 0.00 0.01 -0.01 | 0.03 0.00 | -1.70 -1.72", "Al3 | 0.49 -1.80 -1.00 | -0.03 0.04 0.09 | 0.02 0.00 | 2.58 2.58", "Al4 | 0.52 -1.70 1.82 | 0.00 0.04 -0.09 | 0.02 0.00 | 2.58 2.58", "O3 | 2.15 1.19 0.45 | -0.01 -0.01 -0.01 | 0.00 0.00 | -1.72 -1.72", "Al5 | 0.49 1.08 -2.63 | 0.00 -0.01 0.02 | 0.00 0.00 | 2.59 2.58", "O4 | 1.88 -1.64 0.42 | 0.10 -0.07 0.00 | 0.08 0.00 | -1.68 -1.73", "O5 | 1.26 2.35 2.64 | -0.03 -0.01 -0.03 | 0.00 0.00 | -1.73 -1.73", "O6 | -3.37 -0.33 -1.76 | 0.02 0.02 0.02 | 0.00 0.00 | -1.73 -1.73", "Al6 | 2.87 -3.07 1.28 | 0.01 0.00 -0.01 | 0.01 0.00 | 2.59 2.59"]}, "curves_in_HSE06": {"columns": "x | Q in u½Å | the cell's energy in eV above its own minimum, of N_O–H_i(+1) | of N_O–H_i(0). Brackets mark a point that the curve leaves out, as one charge's electrons are changing their state there or before it, and a dash one that wasn't obtained.", "points": ["-1.65 | -2.51 | 2.600 | 7.367", "-1.21 | -1.84 | 1.400 | 5.242", "-0.80 | -1.21 | 0.602 | 3.531", "-0.39 | -0.60 | 0.145 | 2.166", "0.00 | 0.00 | 0.000 | 1.144", "0.25 | 0.38 | 0.057 | 0.654", "0.50 | 0.76 | 0.225 | 0.295", "0.75 | 1.14 | 0.490 | 0.075", "1.00 | 1.52 | 0.823 | 0.000", "1.34 | 2.04 | (1.233) | 0.148", "1.69 | 2.56 | – | 0.611", "2.03 | 3.08 | – | 1.414", "2.38 | 3.61 | – | 2.618"]}, "host_crystal": {"primitive_cell_Å": ["-4.7596 0.0000 0.0000", "2.3798 -4.1219 0.0000", "-2.3798 1.3740 4.3321"], "supercell_matrix": [[-2, -3, -1], [0, 2, -1], [3, 0, -1]], "nearest_image_Å": 12.7, "means_over_directions_in_r²SCAN": {"optical_permittivity": 3.1, "static_permittivity": 10.1, "mean_longitudinal_optical_phonon_meV": 108}, "masses_of_one_band_and_valley_in_HSE06": {"electron": {"density_of_states": 0.38, "harmonic_mean": 0.38}, "hole": {"density_of_states": 2.1, "harmonic_mean": 0.9}}}, "notes_on_the_results": {"notes_with_values_in_HSE06_unless_they_name_another_method": ["In DD-r²SCAN and HISS an atom ended over 0.25 Å from its start, so the values are for another structure than HSE06's."]}, "run_times": ["HSE06 relaxation and search for lower electronic states in our DFT code, 3 runs (191 atoms): 20 to 29 s each on one H100.", "HSE06 in our DFT code: both charges' relaxations, the points of both curves, and the searches for lower electronic states (191 atoms): 173 s on one H100.", "HSE06 relaxation of the perfect supercell, and band edges in the primitive cell, in our DFT code (190 atoms): 22 s on one H200.", "HSE06 electron–phonon couplings with the band edges in our DFT code (191 atoms): 108 s on one H100.", "DD-r²SCAN in our DFT code: both charges' relaxations, the points of both curves, and the searches for lower electronic states (191 atoms): 216 s on one H100.", "DD-r²SCAN relaxation of the perfect supercell, and band edges in the primitive cell, in our DFT code (190 atoms): 14 s on one H200.", "HISS in our DFT code: both charges' relaxations, the points of both curves, and the searches for lower electronic states (191 atoms): 217 s on one H100.", "HISS relaxation of the perfect supercell, and band edges in the primitive cell, in our DFT code (190 atoms): 28 s on one H200.", "r²SCAN in our DFT code: both charges' relaxations, the points of both curves, and the searches for lower electronic states (191 atoms): 571 s on 32 vCPUs (Intel Xeon 6975P-C).", "r²SCAN relaxation of the perfect supercell, and band edges in the primitive cell, in our DFT code (190 atoms): 12 s on 32 vCPUs (AMD EPYC)."]}